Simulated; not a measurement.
{"formula": "NiS3O9", "space_group": "Cc", "property": "surface energy and band edges", "of": {"face": "(3 1 -2)", "terminations": ["Ni, with O at 0.22 Å, O at 0.58 Å and O at 0.73 Å beneath it as cut", "O, with O at 0.38 Å and O at 0.47 Å beneath it as cut"]}, "method": {"name": "r²SCAN+U (U = 2.4 eV on Ni) on a slab", "program": "dft"}, "notes": ["The cut breaks 4.9 Ni–O (2.00 to 2.16 Å) bonds per nm², for the two new faces together.", "The slab's two sides differ, so its energy and stress are their means, and any pair of numbers is in the order of the terminations.", "With a U, the d or f electrons at a face may have several states, and no other was sought.", "The slab is bare and stoichiometric. A learned potential (PET-OMat) chose its cut.", "The remaining notes are on the crystal's structure and ground state.", "In our tests on oxides of divalent Mn or Ni, the gap in r²SCAN with a U was mostly too narrow, by up to 1.8 eV.", "r²SCAN+U can choose the wrong magnetic order, or give one to a crystal that really has none."], "caution": "Some of these results are doubtful; see the notes after them.", "values": {"mean_surface_energy_J_per_m2": null, "ionisation_energy_eV": null, "electron_affinity_eV": null}, "structure": {"cell": {"a": 13.49, "b": 7.14, "c": 9.301, "beta": 126.18}, "sites": [["Ni", "4a", 0, 0.2507, 0], ["S", "4a", 0.1162, 0.435, 0.81], ["S", "4a", 0.2242, -0.034, 0.8054], ["S", "4a", 0.3537, 0.4674, 0.6361], ["O", "4a", 0.0817, 0.2849, 0.6876], ["O", "4a", 0.061, 0.4341, 0.9056], ["O", "4a", 0.1088, 0.3771, 0.2413], ["O", "4a", 0.1651, 0.0857, 0.1205], ["O", "4a", 0.2625, 0.4004, 0.9569], ["O", "4a", 0.2843, 0.3096, 0.6241], ["O", "4a", 0.3558, 0.0635, 0.4207], ["O", "4a", 0.3892, 0.4, 0.277], ["O", "4a", 0.4547, 0.4273, 0.6246]], "relaxed_in": "r²SCAN+U (U = 2.4 eV on Ni)", "starting_structure": "a calculated one from the Alexandria database", "slab": {"atoms": 130, "thickness_A": 17.7, "surface_cell": {"a": 8.41, "b": 12.66, "gamma": 106.3}}}, "ground_state": {"method": "r²SCAN+U", "program": "dft", "energy_above_hull_meV_per_atom": 43, "magnetic_order": "antiferromagnetic"}, "notes_on_the_results": {"notes": ["As cut, the slab has an electric field inside, from a polar cut or from charge that passes between its sides, and it wasn't relaxed. Another termination of this face needn't have one. Such a field tilts a slab's levels, and makes its energy depend on its thickness. So its figures are unreliable, and none is given as a value.", "The remaining notes are on the crystal's structure and ground state.", "The crystal's relaxation moved far from the starting structure."], "on_the_method": {"known_error": "None applies, since it gives no value."}}, "run_times": {"this_property": ["The learned potential PET-OMat, first guess at the structure, which DFT may not use (26 atoms): 16 s on 4 vCPUs (AMD EPYC).", "The learned potential PET-OMat, screening and relaxations of candidate slabs, 6 runs (at most 96 atoms): from 1.8 min (1 face) to 7.5 min (12 faces) on 16 vCPUs, summing to 21 min.", "r²SCAN+U single point, 34 runs (spin-polarised): from 21 s (26 atoms, 36 k-points) to 27 min (130 atoms, 35 k-points, cell with vacuum) on 16 vCPUs, summing to 3.6 h.", "r²SCAN+U single point (26 atoms, 665 k-points, spin-polarised): 13 s on one H100 GPU.", "r²SCAN+U single point (26 atoms, 42 k-points, spin-polarised): 40 s on 4 vCPUs (AMD EPYC).", "r²SCAN+U relaxation in a fixed cell, 4 runs (4 k-points, spin-polarised, cell with vacuum): from 2.3 min (78 atoms, 9 steps) to 20 min (130 atoms, 24 steps) on 16 vCPUs, summing to 29 min.", "r²SCAN+U single point with band energies, 3 runs (spin-polarised): from 22 s (26 atoms, 3×3×3 k-mesh, bands at 1 k-point) to 9.4 min (130 atoms, 6 k-points, bands at 14 k-points, cell with vacuum) on 16 vCPUs (Intel Xeon), summing to 18 min.", "HSE06 single point with band energies (26 atoms, 3×3×3 k-mesh, bands at 3 k-points, spin-polarised): 2.6 min on 16 vCPUs (Intel Xeon).", "HSE06 single point (78 atoms, 4 k-points, spin-polarised, cell with vacuum): 8.4 min on 16 vCPUs (Intel Xeon).", "Together these used 79 vCPU-hours and 13 s of an H100.", "These runs were for 12 cuts of its faces together."]}}